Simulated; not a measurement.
{"step": "Ir(acac)(CO)2* → Ir(CO)2* + acac*", "covered_by": "CO*, 14 in the cell, or 7.7 a nm²", "abbreviations": {"acac": "acetylacetonate, C5H7O2"}, "face": "Ir(211)", "about": "Part of a network of reactions for the thermal atomic layer deposition of Ir on itself. The slab was cut from the crystal at rev-vdW-DF2's lattice (a = 3.859 Å), and is 8.5 Å thick, with its lowest 50% of atoms held. It has (111) terraces three atoms wide, between (100) steps. In rev-vdW-DF2's tests of this slab with Cl, CO and an adatom, a finer k-mesh than the energies' moved an energy of adsorption by up to 0.008 eV (0.4%), a wider cell (where the site was the same) by 0.009 eV (0.5%), and more held layers by 0.02 eV (1.2%), where the percentages are of those energies' mean size.", "method": "Plane-wave PAW DFT in our DFT code. rev-vdW-DF2 made the structures and vibrations, from starts that learned potentials proposed, and r²SCAN+rVV10, optB88-vdW and RPBE are single points on those structures. optB88-vdW is close kin to rev-vdW-DF2, so their agreement shows little. RPBE has no dispersion, so it binds large fragments too weakly, to the slab and to each other. A star marks what is adsorbed. Energies are electronic, with no zero-point energy unless they say so. PET-MAD ran with D3 dispersion. The slab is Ir120, with its lowest 60 atoms held, in a cell of 1.82 nm² by 27.5 Å, with a dipole correction. Its k-mesh is 2×2 shifted for structures and 2×2 shifted for energies, which are extrapolated from a Gaussian smearing of 0.2 eV. Each energy had a search for lower electronic states. rev-vdW-DF2's also tested for a magnet, and the other methods have spin only where it found one. In a bond or a structure the slab's atoms are marked (s) and the layer's (l), and z is from the slab's highest atom under the layer alone. Atoms count as bonded within 1.22 times the sum of their covalent radii plus 0.1 Å, and hollows of different stacking aren't told apart. Wavenumbers are with the slab held still, so by the reduced mass the stretch of a bond to one of its atoms is too low, by up to about half where that atom is much the lighter. The layer is held still too, so the stretch of a heavy atom's bond to one of its light atoms can be several times too low. The layer's copies are spectators, and whatever the equation names is added to them. Every structure has that same count, which stay whole on the slab but are arranged anew, and its energy is taken against the layer alone, as its own search arranged it, which needn't be the lowest way. What is added can squeeze the spectators into the rest of a small cell, which can cost more than on a wide face at this coverage. Only a metal atom that is added, bare or in a complex, may bond to spectators, and not if one of its ligands is their like. Any other bond to one counts as another species, and so as another step. Whether such a layer would form, or last at a process's temperature, isn't tested here. Each reactant and product is at its lowest found, in a cell of its own with the whole layer. But Ir(acac)(CO)2* was sought by landing the free molecule, so a lower form may lie behind a barrier. A path may pass through such a form, and the values still count from the given one.", "the_layer_alone_in_rev-vdW-DF2": {"copies_by_their_bonds": {"C to 1 Ir": 14}}, "search": "The learned potential PET-MAD began 32 scans, tried tops in 64 further arrangements of the spectators, and refined the lowest. DFT tried 2 of its lowest paths, and a lower one may exist. Moves between sites, of the spectators too, are taken to be faster than the step.", "known_errors": ["Against 15 barriers of small molecules on Ru, Rh, Ir and NiAl, derived from measurements (three are those of functionals that match molecular beams, one of them RPBE), the mean absolute error was 0.41 eV (46% of the mean size) in rev-vdW-DF2, 0.50 (55%) in r²SCAN+rVV10, 0.35 (39%) in optB88-vdW and 0.16 (18%) in RPBE. On average rev-vdW-DF2 put the 7 from the gas 0.56 eV (77%) too low, the 5 splittings on the surface 0.29 eV (31%) too low and the 3 recombinations 0.28 eV (22%) too high. In rev-vdW-DF2, 29 differences between them of over 0.2 eV (0.87 on average) were 58% off, and 86% had the right sign. So rev-vdW-DF2 missed our pass mark (0.2 eV and 25%, with differences under 50% off and 85% right in sign). RPBE met it. Trends between faces are barely tested. No measured case had a halogen, a precursor or a large ligand, or was on Mo or a silicide.", "In all 26 whole reactions that were checked against tabulated enthalpies (of metal halides, carbonyls and RuO₄), all four methods put the way from the gaseous precursor to the film too far uphill, by a mean 1.6 to 1.9 eV a molecule (47% to 57% of the mean size). Their spread doesn't show this error, and how it's shared among the steps is unknown.", "That check is of clean faces. Among spectators only two values were checked, water's binding among O on Ru and CO's barrier to burning among O on Rh (with 0.44 of a layer, against the measured 0.5), and the mean absolute error was 0.18 eV (20% of the mean size) in rev-vdW-DF2, 0.33 (37%) in r²SCAN+rVV10, 0.18 (21%) in optB88-vdW and 0.27 (30%) in RPBE. These are too few for a pass.", "A lower arrangement may exist. A fragment that is no step's reactant has seldom had such a start.", "Of 161 random states and tops on covered faces, a search twice as long from another seed found one lower by over 0.1 eV for 29 (18%), by 1.12 eV at most, and only a higher one for 25. It found one for 1 of the 2 that had none.", "In 14 random cases with no spin in the narrower cells, VASP's r²SCAN+rVV10 gave the saddles' heights over their two ends within 0.008 eV of this program's on average (1.0% of their mean size), and 0.04 eV at worst."], "outcome": "The top is a saddle that was converged on DFT's forces, with a negative curvature along its mode. DFT relaxations from its two sides gave the structures before and after it. Those could stop at 0.05 eV/Å, so either may be a shelf and no true minimum.", "top_above_the_reactants_eV": {"covered": {"rev-vdW-DF2": 0.25, "r²SCAN+rVV10": 0.26, "optB88-vdW": 0.19, "RPBE": 0.23, "range": "0.07 eV, 30% of their mean size (0.07 eV without RPBE)"}, "clean": {"rev-vdW-DF2": 0.06, "r²SCAN+rVV10": 0.1, "optB88-vdW": 0.04, "RPBE": -0.08}}, "top_above_the_free_molecule_eV": {"covered": {"rev-vdW-DF2": -1.78, "r²SCAN+rVV10": -2.49, "optB88-vdW": -1.76, "RPBE": 2.13, "range": "4.62 eV, 226% of their mean size (0.73 eV without RPBE)", "signs": "differ, but only by RPBE's"}, "clean": {"rev-vdW-DF2": -4.3, "r²SCAN+rVV10": -4.99, "optB88-vdW": -4.21, "RPBE": -2.05}}, "rise_of_the_top_from_the_clean_face_eV": {"rev-vdW-DF2": 2.52, "r²SCAN+rVV10": 2.5, "optB88-vdW": 2.45, "RPBE": 4.18, "range": "1.73 eV, 59% of their mean size (0.07 eV without RPBE)", "signs": "agree"}, "entrance": "PET-MAD pressed the molecule through the layer onto the slab and lifted it off in several ways, and DFT relaxed only the highest point of the lowest one or two, with the height of its centre held and springs that keep its bonds from stretching far, which can raise it. A point whose layer then moved by over 0.8 Å is passed over, so the easiest way in may be lower. It lay 4.4 Å from the slab, and at -0.39 eV against the free molecule in rev-vdW-DF2. So no clear barrier over the gas was seen, but the potential may hide one further in. The layer moved by up to 0.3 Å in that relaxation, so a point further in may lie higher.", "rates": {"about": "By transition-state theory, at kT/h over the highest in free energy of the top and the two sides, with no tunnelling, diffusion or count of equivalent paths. Where two fragments meet, a constant is per site, and is to be multiplied by both coverages. The adsorbate's atoms vibrate harmonically on a rigid slab, with imaginary modes and those under 50 cm⁻¹ raised to that, which understates the entropy of what is loosely bound. They leave out the layer's own vibrations and the entropy of its arrangements. The products apart have no energy here, so no rise to them is counted.", "°C": [200, 300, 400], "forward": {"rev-vdW-DF2_zero_point_change_to_the_top_eV": -0.04, "rev-vdW-DF2_prefactor_over_the_top_at_300_°C_per_s": "2.6e+13", "log10_rate_constant_per_s": {"rev-vdW-DF2": [11.1, 11.6, 11.9], "r²SCAN+rVV10": [11.0, 11.5, 11.8], "optB88-vdW": [11.7, 12.1, 12.3], "RPBE": [11.4, 11.8, 12.1], "range": [0.7, 0.6, 0.5], "range_without_RPBE": [0.7, 0.6, 0.5]}}, "from_the_gas": {"about": "Of an ideal gas that is trapped at every collision, and then either leaves or takes this step, on 15 sites a nm². It assumes a free way to where the path begins, which may be a ready hole in the layer, so the real chance may be orders of magnitude lower.", "collisions_per_site_and_s_at_10_Pa": [4300.0, 3900.0, 3600.0], "log10_chance_per_collision_if_the_way_in_is_free": {"rev-vdW-DF2": [0.0, 0.0, 0.0], "r²SCAN+rVV10": [0.0, 0.0, 0.0], "optB88-vdW": [0.0, 0.0, 0.0], "RPBE": [-28.9, -24.9, -22.0], "range": [28.9, 24.9, 22.0], "range_without_RPBE": [0.0, 0.0, 0.0]}}}, "in_rev-vdW-DF2": {"apart": {"Ir(acac)(CO)2*": "Ir to 5 Ir; O to 1 Ir; C to 1 Ir (×2)"}, "along_the_path": {"before": {"eV_against_the_top_on_the_structures_mesh": -0.17, "parting_Ir1–O15_Å": 2.23, "bonded": "Ir to 5 Ir; O to 1 Ir; C to 1 Ir (×2)"}, "top": {"eV_against_the_top_on_the_structures_mesh": 0.0, "parting_Ir1–O15_Å": 2.87, "bonded": "Ir to 5 Ir; O to 1 Ir; C to 1 Ir (×2)"}, "after": {"eV_against_the_top_on_the_structures_mesh": -0.1, "parting_Ir1–O15_Å": 3.65, "bonded": "Ir to 5 Ir; O to 1 Ir; C to 1 Ir (×2)"}}, "at_the_top": {"bonds_to_the_slab_Å": {"Ir1–Ir(s)": [2.64, 2.67, 2.7, 2.71, 2.73], "O7–Ir(s)": [2.09], "C8–Ir(s)": [2.16], "C18–Ir(s)": [2.06]}, "own_bonds_Å": {"C2–C6": 1.49, "C6–O7": 1.26, "C6–C8": 1.47, "C8–C10": 1.53, "C10–C11": 1.5, "C10–O15": 1.23, "Ir1–C16": 1.88, "C16–O17": 1.15, "Ir1–C18": 2.01, "C18–O19": 1.18}, "bader_charge_e": -0.16, "bader_charges_e": {"Ir1": 0.33, "C2": 0.01, "C6": 0.83, "O7": -1.05, "C8": -0.17, "C10": 0.95, "C11": -0.01, "O15": -1.11, "C16": 0.98, "O17": -1.07, "C18": 0.82, "O19": -1.04}, "work_function_eV": {"the_layer_alone": 6.36, "with_it": 5.88}, "wavenumbers_cm-1": "74i 59 69 76 83 97 104 105 113 120 124 128 135 166 205 224 247 286 313 345 369 381 413 451 473 477 489 565 611 658 784 882 943 961 984 1006 1049 1123 1191 1294 1321 1338 1395 1397 1406 1409 1530 1623 1813 1990 2938 2943 2999 3004 3055 3061 3068", "to_the_nearest_spectators_Å": ["H9–C(l) 2.36", "H4–O(l) 2.46", "H12–O(l) 2.66"], "structure_Å": "Ir1 0.00 0.00 0.72; C2 -2.86 -3.30 3.85; H3 -3.48 -2.45 4.12; H4 -3.48 -4.21 3.77; H5 -2.11 -3.51 4.64; C6 -2.16 -3.07 2.56; O7 -2.45 -2.02 1.92; C8 -1.14 -4.00 2.07; H9 -1.22 -4.96 2.61; C10 0.26 -3.45 2.31; C11 1.37 -4.46 2.48; H12 1.44 -5.09 1.58; H13 2.32 -3.92 2.63; H14 1.18 -5.12 3.33; O15 0.48 -2.25 2.44; C16 1.30 0.24 2.06; O17 2.03 0.35 2.95; C18 -1.56 0.63 1.83; O19 -1.93 0.74 2.94; Ir(s) -0.27 1.40 -1.53; Ir(s) 0.30 -1.31 -1.55; Ir(s) 2.17 0.48 -0.81; Ir(s) -2.46 0.93 -0.01; Ir(s) -1.89 -1.76 -0.08; Ir(s) -1.33 -4.36 -0.05; C(l) -0.62 -7.09 1.81; O(l) -3.62 -6.21 2.34; O(l) 2.45 -7.50 2.06"}}, "notes": ["Where a top lies below the reactants or the products, the barrier is only the rise to the higher of those.", "In RPBE the reactant lies above the free molecule at this structure, so barriers and rates from that state mean little there."], "doubts": ["Some of these results are doubtful; see the notes after them."], "notes_on_the_results": {"doubts": ["In rev-vdW-DF2 1 of 4 starts of Ir(acac)(CO)2* didn't stay as they were. The lowest of those became Ir(acac)(CO)* + CO*, 0.38 eV above the given state, which may be short-lived.", "On PET-MAD 8 of 56 starts of Ir(acac)(CO)2* broke up, so it may split where it reaches the slab, as most of those starts put it in a ready hole in the layer. Its state is only the lowest that stayed whole."]}, "run_times": ["a search for a fragment's layers with the learned potential PET-MAD (196 atoms): 5,091 s on 16 vCPUs (AMD EPYC).", "anneals by molecular dynamics, and relaxations with a learned potential, and not DFT (148 atoms): 40 s on one shared H100.", "relaxations with a learned potential, and not DFT (148 atoms): 1 s on one shared H100.", "rev-vdW-DF2 relaxation of a slab in our DFT code, 4 runs (148 atoms): 504 to 1,521 s each on 16 vCPUs (AMD EPYC, Intel Xeon).", "rev-vdW-DF2 single point on a slab in our DFT code, with a search for lower electronic states, 4 runs (148 to 167 atoms): 121 to 638 s each on 16 vCPUs (AMD EPYC).", "a search for a fragment's poses with the learned potential PET-MAD (139 atoms): 2,344 s on 16 vCPUs (Intel Xeon).", "a search for a step's saddles with the learned potential PET-MAD, 2 runs (139 to 167 atoms): 1,963 to 2,460 s each on 16 vCPUs (AMD EPYC, Intel Xeon).", "a search for a fragment's poses among spectators with the learned potential PET-MAD (167 atoms): 3,300 s on 16 vCPUs (Intel Xeon).", "rev-vdW-DF2 search for a saddle and its ends in our DFT code, with the learned potential PET-MAD choosing the steps (167 atoms): 3,454 s on 16 vCPUs (Intel Xeon).", "r²SCAN+rVV10 single point on a slab in our DFT code, with a search for lower electronic states, 2 runs (148 to 167 atoms): 468 to 586 s each on 16 vCPUs (Intel Xeon).", "optB88-vdW single point on a slab in our DFT code, with a search for lower electronic states, 2 runs (148 to 167 atoms): 105 to 189 s each on 16 vCPUs (AMD EPYC).", "RPBE single point on a slab in our DFT code, with a search for lower electronic states, 2 runs (148 to 167 atoms): 102 to 110 s each on 16 vCPUs (AMD EPYC, Intel Xeon).", "rev-vdW-DF2 force constants of an adsorbate by finite differences in our DFT code, 4 runs (167 atoms): 1,377 to 4,361 s each on 16 vCPUs (AMD EPYC, Intel Xeon)."]}